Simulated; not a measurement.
{"formula": "Tl4CePu3Se8", "space_group": "R-3m", "property": "effective masses", "method": {"name": "r²SCAN+rVV10 without spin–orbit coupling or phonons, as the bare bands' conductivity masses, averaged over each edge's carriers at 300 K", "program": "The DFT code and BoltzTraP2 26.3.1"}, "notes": ["A carrier's mass is the harmonic mean over directions.", "The distance to the next band is the least at one k-point, among the states within 0.1 eV of the edge.", "The moments are held in their order, which a real crystal may have lost at 300 K. Another order, even of nearly the same energy, can halve or double a heavy mass.", "Values are capped at 50 mₑ. A heavier mass is only rough, and the interpolation's noise can make it far too light.", "The calculated cell is nearly 8 copies of a smaller one. That folds the bands, so the next band can be the same one, brought from another wavevector.", "In reality an actinide's 5f bands are much changed by spin–orbit coupling and by correlation, which are left out, so the figures for any edge that is made of them are only a rough guide.", "The remaining notes are on the crystal's structure and ground state.", "r²SCAN leaves the 4f electron of trivalent Ce at the Fermi level, which can make an insulator a metal. A partly filled 4f shell has several states in r²SCAN, and a calculation can end in one that is up to 0.1 eV per atom above the lowest.", "A partly filled 5f shell has several states in r²SCAN, and a calculation can end in one that is up to 0.1 eV per atom above the lowest, with another gap and another ranking of the magnetic orders.", "r²SCAN puts the filled 5f levels of plutonium too high and the empty ones too low, so the real gap may be much wider than r²SCAN's.", "r²SCAN+rVV10 can choose the wrong magnetic order, or give one to a crystal that really has none."], "caution": "Some of these results are doubtful; see the notes after them.", "structure": {"cell": {"a": 8.554, "c": 22.824}, "sites": [["Tl", "3a", 0, 0, 0], ["Tl", "9e", 0.5, 0, 0], ["Ce", "3b", 0, 0, 0.5], ["Pu", "9d", 0.5, 0, 0.5], ["Se", "6c", 0, 0, 0.2357], ["Se", "18h", 0.1652, 0.8348, 0.0966]], "relaxed_in": "r²SCAN+rVV10", "starting_structure": "a calculated one from the Alexandria database"}, "values": {"electron_mass_mₑ": 9.9, "electron_masses_by_direction_mₑ": {"in the ab plane": 6.6, "along c": "over 50"}, "electron_density_of_states_mass_mₑ": 15, "effective_density_of_conduction_states_at_300_K_per_cm3": 1.4e+21, "distance_to_the_next_conduction_band_of_its_spin_eV": 0.0, "hole_mass_mₑ": "over 50", "hole_masses_by_direction_mₑ": {"in the ab plane": "over 50", "along c": "over 50"}, "hole_density_of_states_mass_mₑ": 15, "effective_density_of_valence_states_at_300_K_per_cm3": 1.5e+21, "distance_to_the_next_valence_band_of_its_spin_eV": 0.47}, "ground_state": {"method": "r²SCAN+rVV10", "program": "dft", "energy_above_hull_meV_per_atom": 0, "magnetic_order": "antiferromagnetic"}, "notes_on_the_results": {"notes": ["Electrons: 6.62 mₑ in the ab plane and 440 along c, with a harmonic mean of 9.86. Their density-of-states mass, with all bands and valleys, is 14.6 mₑ. At the edge's own wavevector, the next band of its spin lies 0.04 eV higher. Among the states within 0.1 eV of the edge, that vertical distance falls to zero.", "Holes: 570 mₑ in the ab plane and 21000 along c, with a harmonic mean of 840. Their density-of-states mass, with all bands and valleys, is 15.5 mₑ. At the edge's own wavevector, the next band of its spin lies 0.47 eV lower. Among the states within 0.1 eV of the edge, that vertical distance is no smaller.", "The gap of these bands, 0.37 eV, is well under HSE06's, 2.05, so their edges may be other states than the real ones, or have other shapes.", "The conduction band may be cerium's 4f, which r²SCAN misplaces.", "The remaining notes are on the crystal's structure and ground state.", "The ground state's moments on plutonium are the spins alone, without the orbital moments that spin–orbit coupling brings. The real moments on plutonium, and their order, may be quite different, or they may vanish.", "The ground state's band edges weren't searched for again with spin–orbit coupling, so its gap with that may be too wide."], "on_the_method": {"known_error": "We have no test on magnets or on bands as narrow as its electrons' and holes', whose masses depend strongly on the functional, and whose real carriers often hop as small polarons."}}, "run_times": {"this_property": ["r²SCAN+rVV10 single point with band energies, 8 runs (32 atoms, 49 k-points, spin-polarised): from 5.7 min (bands at 10 k-points) to 17 min (bands at 160 k-points) on 16 vCPUs (Intel Xeon), summing to 89 min.", "BoltzTraP2, band interpolation and Boltzmann transport (32 atoms, 20 bands, 188 irreducible k-points): 7 s on 4 vCPUs (Intel Xeon).", "Together these used 24 vCPU-hours."]}}